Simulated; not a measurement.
{"material": "amorphous SiO₂/largely crystalline HfO₂ with an oxide layer of 50% Bi and 50% Ca", "family": "dipole layers between amorphous silica and largely crystalline hafnia", "design": {"dopant": "Ca", "codopant": "Bi", "share": 50}, "added_cations_1e14_per_cm2": {"Bi": 3.63, "Ca": 3.63}, "method": "Learned potentials made this structure. NEP89 quenched the two films, and PET-MAD relaxed them, and then, with every mass set to 25 u, melted the middle of the stack at 5000 K, held it at 3200 K for 4.5 ps, cooled it to 1400 K in 9 ps and then to 100 K, and relaxed it. r²SCAN at 500 eV (PAW, Γ point, dipole correction) then relaxed it for up to 12 steps, towards 0.12 eV/Å. Atoms tagged 0 stayed where the potentials put them, and those tagged 2 moved as one body. The undoped stacks' and crystalline oxides' values were calculated beforehand in the DFT code, with the same PAW files. A threshold shift is the vacuum step of a blank, which is the same stack with a layer of HfO₂, less this stack's.", "check_against_measurements": "This method missed its check: for six elements, differences between mean shifts were 0.32 V off, where 0.25 was allowed and predicting no change gives 0.44. That supports a large change's direction, and not its size. The other quantities are unchecked. No measured shift was compared for Bi. No measured shift was compared for Ca.", "limits": "There is no silicon channel, gate metal or fixed charge, and the layer was put at the interface by hand. The potentials have no explicit long-range electrostatics. PET-MAD's energies favour large dipoles more than r²SCAN's do, so it probably exaggerates differences between layers. The slab's free faces can set its gap. The melt's height is fixed by an assumed volume for each oxide, which the added thickness mostly repeats.", "note": "This is one small glass. Its step scatters from glass to glass by 0.6 to 1.2 V, depending on the layer, so only the mean of many is a prediction. A state's shares are as the DFT code divides it among the atoms, and another division would give other shares.", "zero_of_the_shifts": "The blank only adds HfO₂ to HfO₂, which should shift nothing, yet its vacuum step lies 0.26 ± 0.05 V from that of the stack with no layer, for an unknown cause. So the zero of these shifts is unsure by about that much, and those from the blank were mostly more negative than the measured ones.", "threshold_shift_of_all_cells_V": {"mean": -0.897, "standard_error": 0.081, "cells": 127, "mean_from_the_stack_with_no_layer": -0.626}, "r2SCAN": {"vacuum_step_hafnia_less_silica_eV": -2.106, "slab_gap_eV": 3.305, "highest_filled_state_shares": {"O": 0.94, "Si": 0.05, "Hf": 0.0, "Ca": 0.01, "Bi": 0.0}, "lowest_empty_state_shares": {"O": 0.42, "Si": 0.02, "Hf": 0.0, "Ca": 0.01, "Bi": 0.55}, "threshold_shift_V": 1.051, "largest_force_left_eV_per_angstrom": 0.107, "dopants": {"Bi": {"effective_coordination_number": 3.22, "oxygen_bond_angstrom": 2.139, "share_of_its_oxygens_on_Si": 0.73, "share_of_its_oxygens_on_Hf": 0.18}, "Ca": {"effective_coordination_number": 4.74, "oxygen_bond_angstrom": 2.323, "share_of_its_oxygens_on_Si": 0.67, "share_of_its_oxygens_on_Hf": 0.38}}, "Si_O_Si_bridges": 40, "oxygens_on_one_Si": 17, "O_O_bonds": 0}, "structure_from_the_learned_potentials": {"cell_angstrom": [10.5, 10.5, 29.0], "elements": "O Si O O O Si Si Si Si O O Si O O Si O O Si O O O Si O O O O O Si Si Si O O O O O Si O Si O Si O O O Si Si O O O Si Si O O Si O Si O O O O O O Si O O Si O O O O O O Si Hf O O Hf O Hf O Hf O O Hf O Hf O O O O O Hf Hf Hf O O Hf O O O Hf O Hf O Hf O O O O Hf Hf Hf Hf O Hf O O O Hf O O O O O Hf O Hf O O O O Hf O O O O Hf O O O O O Hf O O Ca Ca Ca O Bi O Ca O O O O Bi Bi O Bi O O O", "tags": "000101101000011110101101111000110100010111000001100111101000011001010111222211211122221111112221221122221111221112222112212122111112211121222211111111111111111111", "positions_angstrom": [[9.705, 2.914, 5.204], [5.353, 4.503, 6.615], [2.316, 9.972, 5.728], [9.203, 2.113, 13.118], [0.91, 6.389, 7.544], [9.905, 7.01, 11.629], [5.401, 1.985, 10.753], [0.956, 6.766, 5.945], [1.846, 8.51, 10.976], [6.154, 0.969, 7.81], [7.594, 1.298, 5.642], [10.492, 2.656, 8.354], [0.578, 3.699, 7.259], [6.464, 6.137, 10.005], [9.016, 8.514, 14.079], [1.752, 7.469, 9.785], [1.838, 10.036, 10.33], [9.18, 1.547, 5.98], [5.707, 0.352, 10.234], [6.654, 5.392, 6.235], [1.416, 3.288, 11.661], [2.047, 1.534, 15.018], [1.204, 1.643, 8.732], [1.888, 0.799, 16.459], [8.93, 7.115, 10.358], [7.519, 8.435, 14.68], [0.086, 5.54, 11.488], [7.882, 5.614, 7.241], [3.874, 9.891, 6.265], [2.011, 6.292, 8.73], [0.465, 8.236, 11.777], [6.061, 3.556, 10.44], [5.508, 2.968, 6.098], [4.415, 8.687, 18.076], [10.183, 0.298, 5.631], [0.75, 9.684, 6.194], [4.953, 0.424, 5.562], [7.542, 7.346, 9.505], [9.308, 1.839, 7.579], [0.811, 4.302, 10.643], [9.821, 0.172, 9.962], [9.223, 1.015, 15.552], [0.666, 5.363, 5.122], [6.073, 1.426, 6.244], [3.725, 6.947, 6.427], [9.153, 5.271, 6.396], [5.13, 4.514, 8.236], [1.92, 4.937, 9.587], [2.345, 4.807, 14.949], [10.303, 4.247, 5.937], [4.221, 5.457, 5.97], [10.153, 3.559, 9.683], [0.689, 0.112, 9.187], [9.228, 9.972, 13.338], [6.299, 4.674, 9.317], [3.804, 10.355, 7.829], [0.672, 9.046, 18.107], [2.442, 7.147, 5.491], [4.506, 8.368, 6.19], [0.769, 9.697, 7.827], [0.193, 8.203, 5.728], [6.064, 9.16, 14.651], [6.938, 8.727, 9.85], [7.91, 7.113, 7.891], [4.909, 0.551, 8.779], [3.098, 8.292, 11.974], [7.689, 4.542, 8.462], [4.276, 1.939, 9.447], [3.37, 6.848, 8.024], [5.957, 10.188, 13.405], [6.823, 1.813, 11.839], [9.713, 0.928, 14.065], [0.807, 6.495, 23.44], [0.798, 2.493, 21.872], [0.807, 5.018, 22.056], [4.305, 1.241, 23.452], [9.555, 1.263, 19.39], [6.067, 10.297, 18.087], [2.556, 5.344, 23.872], [0.71, 2.236, 19.806], [2.401, 8.237, 16.418], [9.399, 6.57, 19.631], [6.054, 3.904, 22.346], [6.057, 0.093, 23.878], [0.803, 1.238, 23.451], [7.803, 10.271, 22.057], [6.082, 3.652, 20.206], [6.166, 5.367, 16.611], [4.003, 5.972, 18.826], [1.063, 5.804, 14.916], [5.871, 4.816, 18.566], [4.158, 1.984, 19.659], [7.805, 6.494, 23.442], [4.301, 7.742, 21.864], [0.805, 10.273, 22.05], [9.718, 4.931, 18.563], [2.554, 2.535, 23.826], [7.8, 2.494, 21.866], [5.775, 9.871, 16.059], [2.602, 9.902, 17.73], [6.057, 7.784, 23.82], [7.804, 1.242, 23.45], [4.306, 10.269, 22.063], [2.555, 3.902, 22.35], [9.596, 3.705, 20.254], [4.222, 0.7, 18.042], [2.245, 0.974, 19.486], [0.878, 1.003, 13.973], [6.054, 9.156, 22.348], [9.554, 9.159, 22.336], [0.71, 7.153, 16.32], [2.576, 4.602, 18.343], [2.577, 8.557, 20.072], [4.305, 6.489, 23.447], [2.548, 7.787, 23.817], [9.547, 2.538, 23.828], [7.8, 7.744, 21.857], [0.632, 7.864, 19.704], [2.961, 5.149, 16.439], [9.556, 5.349, 23.87], [4.304, 5.018, 22.057], [7.386, 1.272, 17.839], [9.555, 7.789, 23.807], [4.484, 7.691, 19.772], [4.301, 2.49, 21.867], [2.553, 9.155, 22.342], [6.04, 8.984, 20.208], [2.538, 3.595, 20.19], [0.768, 3.57, 18.201], [7.674, 8.974, 18.087], [7.835, 7.928, 19.729], [9.556, 0.094, 23.868], [6.055, 5.342, 23.87], [9.55, 9.001, 20.273], [5.982, 1.11, 19.878], [7.726, 2.257, 19.59], [2.55, 0.092, 23.871], [1.125, 6.232, 18.397], [7.804, 5.021, 22.054], [0.807, 7.743, 21.853], [6.052, 2.535, 23.821], [9.553, 3.906, 22.351], [7.852, 4.004, 18.324], [3.368, 1.052, 14.231], [2.218, 1.363, 11.911], [9.341, 10.47, 17.429], [4.357, 7.047, 16.385], [10.053, 8.385, 15.318], [8.13, 3.512, 12.044], [3.447, 5.357, 13.878], [7.894, 10.302, 11.011], [4.295, 3.438, 18.236], [9.074, 7.255, 13.024], [4.995, 7.906, 14.382], [9.447, 5.802, 16.752], [7.85, 4.431, 15.73], [4.43, 6.805, 12.664], [2.027, 3.199, 15.002], [5.388, 1.662, 13.839], [6.35, 6.526, 19.493], [4.375, 2.053, 12.035], [7.153, 4.371, 13.718]]}, "structure_after_r2SCAN": {"cell_angstrom": [10.5, 10.5, 29.0], "elements": "O Si O O O Si Si Si Si O O Si O O Si O O Si O O O Si O O O O O Si Si Si O O O O O Si O Si O Si O O O Si Si O O O Si Si O O Si O Si O O O O O O Si O O Si O O O O O O Si Hf O O Hf O Hf O Hf O O Hf O Hf O O O O O Hf Hf Hf O O Hf O O O Hf O Hf O Hf O O O O Hf Hf Hf Hf O Hf O O O Hf O O O O O Hf O Hf O O O O Hf O O O O Hf O O O O O Hf O O Ca Ca Ca O Bi O Ca O O O O Bi Bi O Bi O O O", "tags": "000101101000011110101101111000110100010111000001100111101000011001010111222211211122221111112221221122221111221112222112212122111112211121222211111111111111111111", "positions_angstrom": [[9.705, 2.914, 5.204], [5.353, 4.503, 6.615], [2.316, 9.972, 5.728], [9.137, 1.826, 12.978], [0.91, 6.389, 7.544], [9.876, 6.888, 11.565], [5.389, 1.935, 10.757], [0.956, 6.766, 5.945], [1.741, 8.478, 10.97], [6.154, 0.969, 7.81], [7.594, 1.298, 5.642], [10.492, 2.656, 8.354], [0.578, 3.699, 7.259], [6.436, 6.099, 10.01], [8.839, 8.23, 14.008], [1.694, 7.451, 9.771], [1.792, 9.999, 10.324], [9.18, 1.547, 5.98], [5.686, 0.297, 10.218], [6.654, 5.392, 6.235], [1.51, 3.293, 11.666], [1.956, 1.143, 14.832], [1.204, 1.643, 8.732], [1.758, 0.365, 16.24], [8.975, 6.859, 10.246], [7.332, 8.172, 14.571], [0.182, 5.49, 11.506], [7.882, 5.614, 7.241], [3.874, 9.891, 6.265], [2.011, 6.292, 8.73], [0.332, 8.199, 11.719], [6.1, 3.483, 10.413], [5.508, 2.968, 6.098], [4.136, 8.164, 17.807], [10.183, 0.298, 5.631], [0.75, 9.684, 6.194], [4.953, 0.424, 5.562], [7.567, 7.272, 9.515], [9.308, 1.839, 7.579], [0.872, 4.276, 10.632], [9.802, 0.21, 9.948], [9.198, 0.816, 15.461], [0.666, 5.363, 5.122], [6.073, 1.426, 6.244], [3.725, 6.947, 6.427], [9.153, 5.271, 6.396], [5.13, 4.514, 8.236], [1.974, 4.927, 9.58], [2.113, 4.439, 14.707], [10.303, 4.247, 5.937], [4.221, 5.457, 5.97], [10.19, 3.546, 9.699], [0.668, 0.111, 9.174], [9.084, 9.707, 13.324], [6.301, 4.639, 9.314], [3.804, 10.355, 7.829], [0.414, 8.645, 17.932], [2.442, 7.147, 5.491], [4.506, 8.368, 6.19], [0.769, 9.697, 7.827], [0.193, 8.203, 5.728], [5.873, 8.865, 14.455], [7.044, 8.648, 9.986], [7.91, 7.113, 7.891], [4.909, 0.551, 8.779], [2.96, 8.172, 11.99], [7.689, 4.542, 8.462], [4.26, 1.923, 9.458], [3.37, 6.848, 8.024], [5.855, 9.942, 13.244], [6.773, 1.732, 11.851], [9.64, 0.664, 13.958], [0.473, 5.972, 23.218], [0.465, 1.969, 21.65], [0.473, 4.495, 21.834], [3.971, 0.718, 23.23], [9.245, 0.769, 19.186], [5.778, 9.826, 17.903], [2.223, 4.821, 23.65], [0.401, 1.743, 19.58], [2.111, 7.74, 16.186], [9.065, 6.103, 19.372], [5.72, 3.381, 22.124], [5.723, -0.431, 23.656], [0.469, 0.714, 23.23], [7.469, 9.748, 21.836], [5.691, 3.133, 19.979], [5.871, 4.828, 16.412], [3.667, 5.452, 18.684], [0.767, 5.346, 14.577], [5.528, 4.333, 18.349], [3.865, 1.521, 19.456], [7.472, 5.97, 23.22], [3.968, 7.218, 21.642], [0.471, 9.75, 21.828], [9.4, 4.443, 18.359], [2.22, 2.011, 23.604], [7.466, 1.971, 21.644], [5.496, 9.554, 15.854], [2.332, 9.396, 17.49], [5.724, 7.261, 23.598], [7.47, 0.719, 23.228], [3.972, 9.746, 21.841], [2.221, 3.379, 22.128], [9.282, 3.211, 20.041], [3.927, 0.183, 17.91], [1.943, 0.514, 19.297], [0.795, 0.661, 13.771], [5.721, 8.632, 22.126], [9.22, 8.635, 22.114], [0.479, 6.596, 16.085], [2.25, 4.118, 18.136], [2.269, 8.062, 19.859], [3.972, 5.965, 23.225], [2.215, 7.264, 23.595], [9.214, 2.015, 23.606], [7.467, 7.22, 21.635], [0.313, 7.413, 19.47], [2.537, 4.822, 16.265], [9.222, 4.826, 23.648], [3.97, 4.494, 21.835], [7.103, 0.802, 17.618], [9.222, 7.266, 23.585], [4.164, 7.206, 19.529], [3.968, 1.967, 21.645], [2.22, 8.632, 22.12], [5.714, 8.496, 19.987], [2.213, 3.116, 19.983], [0.453, 3.09, 17.992], [7.368, 8.494, 17.869], [7.506, 7.44, 19.504], [9.222, -0.429, 23.646], [5.721, 4.819, 23.648], [9.217, 8.51, 20.055], [5.704, 0.625, 19.67], [7.427, 1.773, 19.372], [2.216, -0.431, 23.649], [0.783, 5.772, 18.179], [7.471, 4.498, 21.833], [0.473, 7.22, 21.632], [5.718, 2.012, 23.599], [9.219, 3.383, 22.129], [7.525, 3.543, 18.178], [3.298, 0.705, 14.059], [2.225, 1.317, 11.79], [9.055, 9.992, 17.191], [4.109, 6.55, 16.031], [9.812, 7.983, 15.282], [8.15, 3.366, 11.973], [3.316, 5.156, 13.854], [7.907, 10.285, 11.052], [3.94, 2.945, 17.974], [8.958, 7.042, 12.903], [4.854, 7.593, 14.137], [9.152, 5.216, 16.493], [7.604, 3.847, 15.585], [4.199, 6.542, 12.438], [1.937, 2.813, 14.795], [5.308, 1.385, 13.799], [6.023, 6.05, 19.244], [4.351, 2.015, 12.034], [7.145, 4.262, 13.587]]}, "run_times": ["melt and quench of 2 cells with the learned potential PET-MAD, 64 runs (162 atoms): 3,067 to 6,773 s each on 4 vCPUs (AMD EPYC, Intel Xeon).", "r²SCAN relaxation, 128 runs (162 atoms): 112 to 903 s each on 16 vCPUs (AMD EPYC, Intel Xeon).", "HSE06 single point, 4 runs (162 atoms): 463 to 796 s each on 16 vCPUs (AMD EPYC)."]}